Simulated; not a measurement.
{"formula": "Na2MgSi5O12", "space_group": "P2/c", "property": "point defect", "of": {"defect": "Si on Mg's site"}, "method": {"name": "HSE06 supercell at one k-point, with the atoms held where r²SCAN left them after a search in PBEsol, and corrected for its size", "program": "VASP 6.6.1, with our DFT code for the band gap and the permittivities, and pydefect 0.10.1 for the correction"}, "notes": ["Charges from +2 to 0 were calculated, in a supercell of 120 atoms whose images lie 10.1 Å apart. There, at one mean-value k-point, away from Γ, VASP relaxed eleven defect structures with PBEsol, and then, with r²SCAN, the best at each charge that the defect held. A relaxation stops, often at its first step in the second functional, once it is predicted to gain under 4 meV more in the first or 8 meV in the second, and that gain is counted. One that runs out of steps may have up to 50 meV left. The size correction (after Kumagai and Oba) uses a static permittivity of 6.5 to 7.7 by axis.", "Only the nearest neighbours are listed, so longer bonds may be left out.", "The remaining notes are on the crystal's structure and ground state.", "The gap in r²SCAN is typically 20 to 30% too narrow, by our tests."], "caution": "Some of these results are doubtful; see the notes after them.", "values": {"host_band_gap_eV": 7.0, "stable_charges": [2, 1, 0], "further_charges_may_be_stable": true, "transition_levels": [{"charges": "+2/+1", "above_valence_band_eV": 4.32, "below_conduction_band_eV": 2.69}, {"charges": "+1/0", "above_valence_band_eV": 4.64, "below_conduction_band_eV": 2.36}]}, "structure": {"cell": {"a": 5.272, "b": 8.629, "c": 9.236, "beta": 104.62}, "sites": [["Na", "2e", 0, 0.052, 0.25], ["Na", "2f", 0.5, 0.4571, 0.25], ["Mg", "2e", 0, 0.6553, 0.25], ["Si", "2f", 0.5, 0.8469, 0.25], ["Si", "4g", 0.1989, 0.3351, 0.4628], ["Si", "4g", 0.3182, 0.1515, 0.0448], ["O", "4g", 0.0854, 0.2472, 0.0924], ["O", "4g", 0.1929, 0.4942, 0.9018], ["O", "4g", 0.2606, 0.1558, 0.8621], ["O", "4g", 0.3004, 0.307, 0.6439], ["O", "4g", 0.3168, 0.0151, 0.6243], ["O", "4g", 0.3994, 0.2336, 0.3872]], "relaxed_in": "r²SCAN", "starting_structure": "a measured one from the Crystallography Open Database"}, "ground_state": {"method": "r²SCAN", "program": "our DFT code", "energy_above_hull_meV_per_atom": 13, "magnetic_order": "none"}, "notes_on_the_results": {"notes": ["VASP then ran HSE06 on three of the defect's structures and on the perfect cell, with the atoms held. Those are the states that were stable in r²SCAN or might become so, and the hybrid hasn't tested any other charge. The valence-band top is the perfect cell's highest level, moved by r²SCAN's step from its k-point to the true top, and the gap of 7.0 eV is HSE06's by our DFT code.", "As the Fermi level rises through the gap, the defect's charge goes from +2 to +1, then 0. (+2/+1) lies 4.32 eV above the valence-band top and 2.69 eV below the conduction-band bottom. (+1/0) lies 4.64 eV above the valence-band top and 2.36 eV below the conduction-band bottom. No negative state was found to be stable in the gap.", "Counting from the valence-band top, the study from r²SCAN's energies, in the same gap, has (+2/+1) at 4.31 eV; (+1/0) at 4.83 eV.", "At a charge of +2, it has 6 O at 1.74 to 2.05 Å, where Mg had 6 O at 1.99 to 2.21 Å. At a charge of +1, with one unpaired electron and 56% of the atoms' spin on one Si, it has 3 O at 1.68 to 1.78 Å, where Mg had 6 O at 1.99 to 2.21 Å (of which 3 O are now 2.44 to 2.65 Å away), and lies 0.4 Å off the site. At a charge of 0, it has 3 O at 1.77 to 2.26 Å, where Mg had 6 O at 1.99 to 2.21 Å (of which 3 O are now 2.45 to 2.72 Å away), and lies 0.3 Å off the site.", "No run was made at a negative charge, since the search stops where PBEsol shows no level of the defect's own for more electrons, so such a state isn't ruled out.", "HSE06 often makes so wide a gap too narrow, by a few tenths of an eV or, in the widest, by over 2 eV, so levels may lie further from one edge or both than is given, and one just inside the true gap may be missed."], "on_the_method": {"known_error": "This sort of defect wasn't checked systematically, but donors' levels deeper than 0.1 eV were 0.3 eV from measured ones on average, and anion vacancies' 0.5 eV."}}, "run_times": {"this_property": ["Our DFT code, r²SCAN single point (40 atoms, 24 k-points): 16 s on 4 vCPUs (AMD EPYC).", "Our DFT code, HSE06 single point with band energies (40 atoms, 16 k-points, bands at 1 k-point): 2.4 min on 16 vCPUs (Intel Xeon).", "Our DFT code, r²SCAN single point with band energies (40 atoms, 54 k-points, bands at 4 k-points): 10 s on 16 vCPUs (Intel Xeon).", "Our DFT code, r²SCAN DFPT Γ-point phonons, permittivity and Born charges with their ground state (40 atoms, 24 k-points, further k-points of its own for the field's response): 1.7 min on 16 vCPUs (AMD EPYC).", "pydefect, finite-size charge corrections, 10 runs: 2 to 4 s each on 4 vCPUs (AMD EPYC), summing to 31 s.", "Its runs, timed or not, include those on the perfect crystal, and the semilocal search for the defect's structures."]}}